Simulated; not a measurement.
{"formula": "In(SH)S", "space_group": "Pmn2_1", "property": "orbital make-up of the electronic states", "method": {"name": "r²SCAN, with Löwdin's projections of the states", "program": "our DFT code", "known_error": "In our tests on 61 crystals, our DFT code and VASP agreed within 0.05 eV on a centre and 1 point on a share nine times in ten, but another choice of orbitals often changes a share by 10 to 60% of itself, and typically moves a centre by 0.1 eV, or by 0.3 for an early metal's d and 0.7 for a metal's p."}, "notes": ["Our DFT code projects the states on free atoms' orbitals, made orthogonal by Löwdin's method, and our own script averages over energy, so counts and shares are approximate.", "A shell's centre is the mean energy of the middle 80% of its filled states, over all its element's atoms, and its marks are the means around their 10% and 90% points. Its count includes its share of the bonds, so a formally empty shell has one too.", "Energies are from the valence-band top, and states are counted down to −12 eV, or −17 for In 5s, In 5p and S 3p. A shell may have gaps between its marks, so its centre is a mean and needn't be a level. Weight in a distant band can pull a mark far out, and the centre too.", "The shares of the highest filled and the lowest empty state are means over any states that are degenerate with them. Those within 0.3 eV can differ, since a flatter band nearby can outweigh that state.", "The rest of the states lies in shells that aren't named, such as most elements' outer s, or in no orbital, as between the atoms.", "These states are calculated without spin–orbit coupling, which would split In 5p.", "The remaining notes are on the crystal's structure and ground state.", "The gap in r²SCAN is typically 20 to 30% too narrow, by our tests."], "structure": {"cell": {"a": 3.879, "b": 5.805, "c": 6.55}, "sites": [["In", "2a", 0, 0.2183, 0], ["H", "2a", 0, 0.3325, 0.4656], ["S", "2a", 0, 0.0083, 0.6477], ["S", "2a", 0, 0.5163, 0.3323]], "relaxed_in": "r²SCAN", "starting_structure": "a calculated one, made by putting other elements into a structure from the Materials Project or the Crystallography Open Database and relaxing it with the learned potential PET-OMat"}, "values": {"filled_shells": {"In 5s": {"electrons_per_atom": 0.9, "centre_eV": -5.88, "lower_mark_eV": -12.4, "upper_mark_eV": -3.3}, "In 5p": {"electrons_per_atom": 1.5, "centre_eV": null, "lower_mark_eV": null, "upper_mark_eV": -1.5}, "H 1s": {"electrons_per_atom": 0.6, "centre_eV": -5.07, "lower_mark_eV": -6.6, "upper_mark_eV": -3.4}, "S 3p": {"electrons_per_atom": 4.6, "centre_eV": -2.28, "lower_mark_eV": -5.4, "upper_mark_eV": -0.4}}, "shares_within_0.3_eV_of_the_valence_band_top_percent": {"S 3p": 97, "In 5p": 1, "the rest": 2}, "shares_within_0.3_eV_of_the_conduction_band_bottom_percent": {"In 5s": 50, "S 3p": 27, "In 5p": 2, "H 1s": 1, "the rest": 20}, "shares_of_the_highest_filled_state_percent": {"S 3p": 97, "the rest": 1}, "shares_of_the_lowest_empty_state_percent": {"In 5s": 54, "S 3p": 21, "H 1s": 1, "In 5p": 1, "the rest": 23}}, "ground_state": {"method": "r²SCAN", "program": "our DFT code", "energy_above_hull_meV_per_atom": 18, "magnetic_order": "none"}, "notes_on_the_results": {"notes": ["Part of In 5p lies far down, among the s bands, which pull its lower mark down to −13.0 eV, and can pull its centre too, which comes out at −5.56 eV, so neither is given as a value."]}, "run_times": {"this_property": ["Our DFT code, r²SCAN single point with density of states (8 atoms, 140 k-points, 1,260-point k-mesh for the density of states): 9 s on 16 vCPUs (AMD EPYC)."]}}